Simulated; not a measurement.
{"subject": "A step of wet etching: the Ge–Ge bond of GeH₂(GeH₃)–GeH₃, attacked in water by HO₂⁻, as an oxidant, with 6 further water molecules", "context": "The cluster is a free molecule that stands for one site of germanium, with no lattice to hold it. The etchant is met in the SC-1 clean. Clusters and etchants are crossed systematically, so this needn't be a workable etch, and one step's rate isn't a film's etch rate.", "cluster_smiles": "[GeH3][GeH2:1][GeH3:2]", "etchant_smiles": "[O-:3][OH:4]", "numbered_atoms": "1 is the centre, 2 leaves it, and 3 or an atom like it attacks, and parts from 4. Protons on N, O, S and halogens are free to move, so the names are of the starting forms.", "total_charge": -1, "method": {"search": "A learned potential (OrbMol-v2), with a correction for the solvent that we fitted to DFT, searched at random for the complexes, intermediates and saddles, with protons passing directly or by way of the other molecules. It kept only paths on which the named etchant breaks the named bond, though a water may bind the centre too, and which leave the cluster's other bonds whole. So an attack by another of the molecules, on another bond or on a capping group may be faster. Most of that search ran on a quicker network that we taught to copy the potential, which then refined the lowest. All structures are closed shells, so no path by way of radicals, or of the solid's own electrons and holes, was searched.", "structures_and_vibrations": "B3LYP-D4 in PySCF, in a C-PCM continuum of water with SMD's radii (but at least 2 Å for metals), then converged the lowest candidates, followed each saddle downhill to both its ends by relaxations in short steps, and gave the vibrations, by differences of its forces. Its basis is def2-SVP on H to F, and def2-TZVP on heavier atoms without the main groups' f functions, with diffuse functions on N, chalcogens and halogens. Every structure, vibration and energy here is from DFT or beyond. ", "energies": "Final energies are single points by PySCF, in the def2-TZVPD basis with density fitting, in SMD's continuum of water at 25 °C, with SMD18's radii for Br and I and at least 2 Å for each metal. Elements past Kr have def2's scalar-relativistic core potentials, and there is no other relativity, no spin–orbit coupling and no counterpoise correction. The second continuum is C-PCM, with 1.2 times the van der Waals radii (1.32 Å for H, and at least 2.4 Å for metals) and no surface tensions. The values in a vacuum are on the same structures. There most ions with two or more negative charges don't bind their last electrons, which only the basis holds in. CCSD(T) is a composite estimate of its basis limit in a vacuum, with ωB97M-V's solvation energy added: Hartree–Fock in quadruple zeta, MP2's correlation extrapolated from triple and quadruple zeta (both by PySCF), and Psi4's DLPNO-CCSD(T) less its local MP2 in triple zeta, with its normal cut-offs, but for a tight one on pairs and looser ones on triples. The bases are jun-cc-pV(n+d)Z for H, B to F and Al to Cl, cc-pwCVnZ for the d block, and aug-cc-pwCVnZ less its highest diffuse shell for the heavier p block, with core potentials from Cu on. The d block's outer cores and the heavier p block's d shells are correlated, and other cores are frozen. On 14 small reactions of ours, the local approximation was 0.014 eV (0.6% of their mean size) from canonical CCSD(T) on average, and at most 0.04 eV (3%), and bound every complex a little too weakly.", "charges_and_bond_orders": "Charges, Wiberg's bond orders (both in intrinsic atomic orbitals) and frontier levels are ωB97M-V's in SMD. Atoms are numbered by their lines in that point's own structure, and angles are in degrees.", "free_energies": "A free energy adds to each method's energy the zero-point and thermal terms of a rigid rotor and harmonic oscillator, with Grimme's free-rotor entropy for soft modes, at 1 mol/L. Each state is the lowest arrangement that was found for it, with no symmetry number or entropy of conformers, so values are for one bond. Changes of conformer and of hydrogen bonds, the moves of protons away from an intermediate's centre or within the reactants' and products' complexes, and a metal's uptake of water are all taken to be fast.", "barriers_and_rates": "The barrier is the largest rise in free energy along the path, from the separate reactants, their complex, or any intermediate that is reached before that rise's top. B3LYP-D4, with estimated thermal terms, judges which minima off the path are so reached. But where such a minimum seemed deep enough to raise the barrier, and its way in lay within about 30 kJ/mol of that top, ωB97M-V at 25 °C settles it for all methods. Every method's barrier is along the path that is lowest by ωB97M-V, which needn't be its own lowest. Rates are Eyring's, with no tunnelling or recrossing. The continuum is that of pure water at 25 °C at every temperature, which is a rough stand-in for a hot or concentrated bath, and its own entropy is counted in the energy. Bringing molecules together costs a gas's entropy here, so a barrier from the separate reactants probably grows too fast with temperature, by roughly 15 kJ/mol in 100 K, and these rates give no reliable activation energy."}, "known_errors": "These calculations missed their check against measurements, in every method. On 31 measured rates of molecules in water, ωB97M-V's barriers are 13 kJ/mol (17%) off on average, which is over a hundredfold in rate. It orders 49 of 53 clearly different pairs of molecules' rates rightly, but its differences are about as far off as the measured ones are large. Against 19 etch rates of Si, Ge and their compounds, each taken as one site's barrier, it's 27 kJ/mol (30%) off, and orders only 16 of 21 clear pairs rightly, so it doesn't predict selectivities. Its 22 activation energies are 30 kJ/mol (51%) too low on average. No molecule tested an oxidation, fluoride's attack on Si, or any bond of Si or Ge but Si–O, and nothing tested HfO₂, ZrO₂, a low-k film or any III–V compound but AlN. For bonds of Ge, ωB97M-V rightly makes SiGe slower than Si in TMAH, but with a barrier 40 kJ/mol (46%) too high. That of Ge in H₂O₂ is 57 (83%) too high, which wrongly makes it slower than Si there, though it really etches far faster. In our oxidations by peroxides, ωB97M-V is on average 14 kJ/mol (about 12% of the barrier) above CCSD(T) at 100 highest saddles whose O–O is over 1.7 Å, by up to 49, but on average level with it at 292 shorter ones. So a barrier with a long O–O is probably too high, and its choice between two mechanisms with unlike O–O lengths is unreliable. The products' complex is the lowest oxidised form that was found, which may lie further steps beyond the last saddle. In our own tests, three new searches in place of the one, with an earlier and less thorough way of following them up, moved 102 barriers by 4 kJ/mol (6%) on average, 13 of them by over 10, and by at most 26. Converging and vibrating the structures again in a triple-zeta basis on every atom moved 21 smaller cases' barriers by 1.2 kJ/mol (1.4%) on average, and by at most 4. The forces leave out the grid's response. Adding it, on a finer grid, moved 34 structures' free energies by 0.3 kJ/mol on average (0.4% of a typical barrier), and by at most 3.", "separate_reactants": {"about": "The zero of every level is the cluster alone at 1 mol/L, and the etchant together with its waters at 1 mol/L, each in the continuum. The etchant's waters are arranged as in a further search, for forms with fewer hydrogen bonds, whose softer vibrations lower the free energy. ", "cluster": {"centre": "Ge2", "centre's_charge": 0.15, "centre's_neighbours": [{"atoms": "Ge2–Ge3", "group": "GeH₃, which leaves", "length_ang": 2.437, "bond_order": 0.99, "charge": 0.28}, {"atoms": "Ge2–Ge1", "group": "GeH₃", "length_ang": 2.437, "bond_order": 0.99, "charge": 0.28, "angle_from_the_leaving_atom": 111}, {"atoms": "Ge2–H7", "group": "H", "length_ang": 1.546, "bond_order": 0.97, "charge": -0.08, "angle_from_the_leaving_atom": 110}, {"atoms": "Ge2–H8", "group": "H", "length_ang": 1.546, "bond_order": 0.97, "charge": -0.08, "angle_from_the_leaving_atom": 110}], "highest_filled_eV": -9.348, "lowest_empty_eV": 1.337}, "etchant_with_its_waters": {"molecules": "HO₂⁻ + 6 H₂O", "highest_filled_eV": -8.924}}, "mechanism": "oxidation in one step", "lowest_path_found": [{"point": "the reactants' complex", "molecules": "Ge₃H₈ + HO₂⁻ + 6 H₂O", "free_energy_at_25_C_kJ_per_mol": {"ωB97M-V": 32.7, "PBE0-D3(BJ)": 26.8, "r²SCAN-D4": 30.0, "LC-ωPBE-D3(BJ)": 30.8, "ωB97M-V in C-PCM": 37.8}, "energy_without_thermal_terms_by_ωB97M-V_kJ_per_mol": -30.4, "centre": "Ge2", "centre's_charge": 0.14, "centre's_neighbours": [{"atoms": "Ge2–Ge3", "group": "GeH₃, which leaves", "length_ang": 2.435, "bond_order": 0.99, "charge": 0.27}, {"atoms": "Ge2–Ge1", "group": "GeH₃", "length_ang": 2.436, "bond_order": 1.0, "charge": 0.28, "angle_from_the_leaving_atom": 111}, {"atoms": "Ge2–H15", "group": "H", "length_ang": 1.546, "bond_order": 0.97, "charge": -0.07, "angle_from_the_leaving_atom": 109}, {"atoms": "Ge2–H16", "group": "H", "length_ang": 1.546, "bond_order": 0.96, "charge": -0.08, "angle_from_the_leaving_atom": 111}]}, {"point": "saddle 1", "what": "Between the two ends of its descents, Ge2–O4 forms, Ge3–O4 forms, Ge2–Ge3 breaks and O4–O5 breaks.", "unstable_mode_per_cm": "543i", "that_mode_mostly_changes": ["O4–O5", "Ge2–O4", "Ge3–O4"], "free_energy_at_25_C_kJ_per_mol": {"ωB97M-V": 136.0, "PBE0-D3(BJ)": 122.2, "r²SCAN-D4": 93.3, "LC-ωPBE-D3(BJ)": 165.8, "ωB97M-V in C-PCM": 126.4}, "energy_without_thermal_terms_by_ωB97M-V_kJ_per_mol": 67.0, "centre": "Ge2", "centre's_charge": 0.14, "centre's_neighbours": [{"atoms": "Ge2–Ge3", "group": "GeH₃(O), which leaves", "length_ang": 2.589, "bond_order": 0.69, "charge": 0.46}, {"atoms": "Ge2–Ge1", "group": "GeH₃", "length_ang": 2.446, "bond_order": 0.97, "charge": 0.25, "angle_from_the_leaving_atom": 103}, {"atoms": "Ge2–O4", "group": "O(Ge)(O)", "length_ang": 2.509, "bond_order": 0.23, "charge": -0.54, "hydrogen_bonds_accepted": 2, "angle_from_the_leaving_atom": 48}, {"atoms": "Ge2–H15", "group": "H", "length_ang": 1.555, "bond_order": 0.94, "charge": -0.09, "angle_from_the_leaving_atom": 100}, {"atoms": "Ge2–H16", "group": "H", "length_ang": 1.546, "bond_order": 0.94, "charge": -0.09, "angle_from_the_leaving_atom": 131}], "other_changing_bonds": [{"atoms": "Ge3–O4", "length_ang": 2.062, "bond_order": 0.38}, {"atoms": "O4–O5", "length_ang": 1.711, "bond_order": 0.71}]}, {"point": "the products' complex", "molecules": "Ge₂H₅O⁻ + GeH₄O + 6 H₂O", "free_energy_at_25_C_kJ_per_mol": {"ωB97M-V": -307.5, "PBE0-D3(BJ)": -302.1, "r²SCAN-D4": -310.5, "LC-ωPBE-D3(BJ)": -306.3, "ωB97M-V in C-PCM": -316.1}, "energy_without_thermal_terms_by_ωB97M-V_kJ_per_mol": -380.7, "centre": "Ge2", "centre's_charge": 0.69, "centre's_neighbours": [{"atoms": "Ge2–Ge3", "group": "GeH₃(O), which leaves", "length_ang": 4.314, "bond_order": 0, "charge": 0.81}, {"atoms": "Ge2–Ge1", "group": "GeH₃", "length_ang": 2.445, "bond_order": 0.95, "charge": 0.21}, {"atoms": "Ge2–O4", "group": "O", "length_ang": 1.779, "bond_order": 0.86, "charge": -0.95, "hydrogen_bonds_accepted": 3}, {"atoms": "Ge2–H15", "group": "H", "length_ang": 1.554, "bond_order": 0.91, "charge": -0.14}, {"atoms": "Ge2–H16", "group": "H", "length_ang": 1.554, "bond_order": 0.92, "charge": -0.13}], "imaginary_modes_counted_as_real_per_cm": ["16i"]}], "barrier": {"at_25_C_kJ_per_mol": {"ωB97M-V": 136.0, "PBE0-D3(BJ)": 122.2, "r²SCAN-D4": 93.3, "LC-ωPBE-D3(BJ)": 165.8, "ωB97M-V in C-PCM": 126.4}, "range_over_the_methods_kJ_per_mol": 72.5, "that_range_as_percent_of_ωB97M-V's_barrier": 53, "by_ωB97M-V_it_runs": "from the separate reactants to saddle 1", "its_parts_by_ωB97M-V_kJ_per_mol": {"energy_in_a_vacuum": -11.1, "the_continuum": 78.1, "zero_point_energy": 8.5, "thermal_enthalpy": -2.8, "minus_T_times_entropy": 63.4}, "the_same_rise_by_the_structures'_B3LYP-D4_kJ_per_mol": 127.2}, "rates": [{"celsius": 25, "barrier_by_ωB97M-V_kJ_per_mol": 136.0, "log10_of_the_rate_per_second_with_1_mol_per_L_of_etchant": {"ωB97M-V": -11.0, "PBE0-D3(BJ)": -8.6, "r²SCAN-D4": -3.5, "LC-ωPBE-D3(BJ)": -16.2, "ωB97M-V in C-PCM": -9.3}, "log10_of_the_dilute_rate_constant_from_the_separate_reactants_by_ωB97M-V_L_per_mol_s": -11.0}, {"celsius": 80, "barrier_by_ωB97M-V_kJ_per_mol": 147.5, "log10_of_the_rate_per_second_with_1_mol_per_L_of_etchant": {"ωB97M-V": -9.0, "PBE0-D3(BJ)": -6.9, "r²SCAN-D4": -2.6, "LC-ωPBE-D3(BJ)": -13.4, "ωB97M-V in C-PCM": -7.5}}], "net_reaction": {"about": "That bond's reaction with the neutral reagent, between separate molecules in the continuum with no explicit water, each at 1 mol/L but for water, which is pure. The path's own products may differ from these, as by taking up water. Against eight measured equilibria, ωB97M-V's net reactions are 28 kJ/mol (109%) too favourable for the four in which HF replaces a borate's OH, and 6 (47%) off on average for the rest.", "smiles": "OO + [GeH3][GeH2][GeH3] >> O + [GeH3][O][GeH2][GeH3]", "free_energy_at_25_C_kJ_per_mol": {"ωB97M-V": -341.5, "PBE0-D3(BJ)": -325.2, "r²SCAN-D4": -334.5, "LC-ωPBE-D3(BJ)": -339.6, "CCSD(T)": -347.4, "ωB97M-V in C-PCM": -335.0}, "energy_without_thermal_terms_by_ωB97M-V_kJ_per_mol": -354.6}, "starts_in_the_search": 7635, "series": ["Ge–GeH₃, with H or GeH₃ on the centre, in which what changes is the number of GeH₃ groups on the centre", "Ge(GeH₃)–GeH₃, with H or OH on the centre, in which what changes is the number of OH groups on the centre", "Ge(GeH₃)–GeH₃, with H or F on the centre, in which what changes is the number of F groups on the centre", "MH₂ with two M′H₃ groups, one of which leaves, in which what changes is the elements M and M′", "GeH₂(GeH₃)–GeH₃ with each etchant"], "structures_ang": {"the separate cluster": ["Ge 0.078 -1.775 1.013", "Ge -0.942 0.286 0.205", "Ge 0.616 1.564 -1.163", "H 1.325 -1.458 1.865", "H -0.905 -2.591 1.881", "H 0.518 -2.656 -0.175", "H -2.202 -0.053 -0.624", "H -1.400 1.145 1.406", "H -0.028 2.865 -1.689", "H 1.074 0.728 -2.376", "H 1.867 1.945 -0.344"], "the reactants' complex": ["Ge -2.085 -1.590 3.114", "Ge 0.295 -1.134 2.873", "Ge 0.689 1.180 2.225", "O 1.949 -0.555 -2.666", "O 1.574 -0.155 -1.309", "O 3.396 -1.271 0.233", "O -0.365 0.070 -4.034", "O -2.473 0.541 -0.526", "O 1.303 2.418 -1.456", "O -1.243 2.120 -2.458", "O -0.638 -1.416 -0.834", "H -2.797 -1.527 1.749", "H -2.328 -2.990 3.720", "H -2.740 -0.547 4.046", "H 1.012 -1.417 4.213", "H 0.892 -2.104 1.827", "H 0.431 2.101 3.438", "H -0.265 1.609 1.095", "H 2.139 1.407 1.752", "H 1.130 -0.352 -3.183", "H 2.886 -1.649 0.964", "H 2.700 -0.843 -0.359", "H -0.999 -0.656 -3.930", "H -0.740 0.814 -3.492", "H -2.321 0.939 0.345", "H -1.812 -0.201 -0.578", "H 1.291 2.749 -0.546", "H 1.440 1.411 -1.365", "H -0.357 2.317 -2.064", "H -1.722 1.625 -1.751", "H 0.247 -0.936 -1.001", "H -0.490 -1.955 -0.043"], "saddle 1": ["Ge -0.484 3.333 2.204", "Ge 0.712 1.859 0.661", "Ge 1.482 -0.085 2.187", "O 0.326 -0.619 0.565", "O -0.184 -2.189 0.115", "O -2.880 0.826 -1.258", "O 2.216 -3.295 -0.655", "O 0.453 -0.737 -3.737", "O -1.584 -1.511 -2.122", "O -2.255 -0.055 1.251", "O 2.186 -0.598 -1.545", "H -0.760 4.724 1.587", "H 0.319 3.548 3.506", "H -1.850 2.727 2.601", "H 2.084 2.520 0.348", "H -0.065 1.856 -0.676", "H 2.238 1.006 3.062", "H 0.509 -0.717 3.209", "H 2.624 -1.053 1.803", "H -0.687 -2.420 0.914", "H -2.709 0.584 -0.313", "H -2.259 1.549 -1.436", "H 1.338 -3.060 -0.273", "H 2.458 -2.449 -1.085", "H 0.658 -1.481 -4.323", "H -0.320 -1.044 -3.191", "H -2.069 -0.688 -1.884", "H -1.120 -1.776 -1.287", "H -2.237 0.669 1.896", "H -1.300 -0.236 1.047", "H 1.526 -0.558 -0.813", "H 1.636 -0.630 -2.360"], "the products' complex": ["Ge -1.077 3.450 0.685", "Ge -1.868 1.858 -0.994", "Ge -1.419 -0.704 2.448", "O -0.902 0.365 -0.955", "O -0.043 -0.282 1.347", "O 3.185 -0.074 -0.750", "O -2.023 -1.965 -1.185", "O 0.512 -3.035 -1.664", "O 1.115 -0.323 -2.458", "O 1.829 -2.144 0.644", "O 2.172 1.340 1.484", "H 0.344 3.954 0.351", "H -2.003 4.687 0.750", "H -1.035 2.824 2.095", "H -3.360 1.507 -0.735", "H -1.771 2.492 -2.409", "H -2.542 0.324 2.232", "H -0.839 -0.640 3.869", "H -1.898 -2.126 2.096", "H -0.392 -0.002 0.411", "H 4.028 -0.034 -1.225", "H 2.473 -0.113 -1.449", "H -1.647 -1.025 -1.089", "H -2.313 -2.210 -0.293", "H -0.415 -2.743 -1.496", "H 0.988 -2.808 -0.831", "H 0.339 0.030 -1.910", "H 0.995 -1.294 -2.386", "H 2.470 -1.545 0.206", "H 1.124 -1.523 0.960", "H 1.341 0.813 1.541", "H 2.628 0.946 0.711"]}, "run_times": ["search by a learned potential (OrbMol-v2) plus a model of solvation (32 atoms): 1,800 s on 32 vCPUs (Intel Xeon).", "convergence of saddles, with the descents to their ends, by B3LYP-D4 in C-PCM water, in PySCF (32 atoms): 1,499 s on 16 vCPUs (AMD EPYC).", "relaxation of the lowest candidates by B3LYP-D4 in C-PCM water, in PySCF, 2 runs (32 atoms): 685 to 791 s each on 16 vCPUs (AMD EPYC).", "vibrations by B3LYP-D4 in C-PCM water, in PySCF, 3 runs (32 atoms): 1,146 to 3,740 s each on 32 vCPUs (AMD EPYC, Intel Xeon).", "search by a learned potential (OrbMol-v2) plus a model of solvation, 3 runs (11 to 21 atoms): 83 to 917 s each on 16 vCPUs (AMD EPYC).", "relaxation of the lowest candidates by B3LYP-D4 in C-PCM water, in PySCF, 5 runs (3 to 21 atoms): 17 to 841 s each on 4 vCPUs (AMD EPYC, Intel Xeon).", "vibrations by B3LYP-D4 in C-PCM water, in PySCF, 3 runs (3 to 11 atoms): 7 to 227 s each on 4 vCPUs (AMD EPYC).", "vibrations by B3LYP-D4 in C-PCM water, in PySCF, 2 runs (12 to 21 atoms): 108 to 324 s each on 16 vCPUs (AMD EPYC, Intel Xeon).", "search by a learned potential (OrbMol-v2) plus a model of solvation, 2 runs (3 to 4 atoms): 10 to 60 s each on 4 vCPUs (AMD EPYC).", "def2-TZVPD single points in PySCF, in four functionals in SMD water, and in ωB97M-V also in C-PCM and a vacuum, 3 runs (32 atoms): 918 to 1,127 s each on 8 vCPUs (AMD EPYC).", "def2-TZVPD single points in PySCF, in four functionals in SMD water, and in ωB97M-V also in C-PCM and a vacuum, 5 runs (3 to 21 atoms): 18 to 374 s each on 4 vCPUs (AMD EPYC)."]}